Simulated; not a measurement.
{"formula": "Zr5Au4Al", "space_group": "P4/mmm", "property": "magnetic moments under pressure", "method": {"name": "r²SCAN, from cells of slightly less and more volume with the shape and atoms relaxed, at 0 K", "program": "dft", "known_error": "In our tests of r²SCAN on three strongly magnetic metals, the net moment's fall with pressure was within 12% of the measured one in two of them, but three times too small in YFe₂, and in 29 crystals whose d ln m/d ln V was 1 or more, another meta-GGA found no magnetic order in half, and typically differed by a factor of two in the rest."}, "notes": ["The values leave out spin–orbit coupling."], "caution": "Some of these results are doubtful; see the notes after them.", "values": {"log_moment_slope_with_log_volume": null, "hydrostatic_bulk_modulus_GPa": 114}, "structure": {"cell": {"a": 3.08, "c": 20.521}, "sites": [["Zr", "1a", 0, 0, 0], ["Zr", "2g", 0, 0, 0.2004], ["Zr", "2g", 0, 0, 0.4009], ["Au", "2h", 0.5, 0.5, 0.1], ["Au", "2h", 0.5, 0.5, 0.2997], ["Al", "1d", 0.5, 0.5, 0.5]], "relaxed_in": "r²SCAN", "starting_structure": "a calculated one from the Alexandria database"}, "ground_state": {"method": "r²SCAN", "program": "dft", "energy_above_hull_meV_per_atom": 71, "magnetic_order": "antiferromagnetic", "kind_of_order_is_decided_in_this_method": false}, "notes_on_the_results": {"notes": ["With 2% less and more volume (steps of 0.02 in ln V), and the shape and atoms relaxed, in the same magnetic order, the pressure changes by +2.24 and −2.31 GPa, which is a bulk modulus of 114 GPa. Each 1% of volume changes a by 0.50% and c by 0.00%.", "The integral of the spin density's size, which is 0.17 μB per atom, changes by −65.93% when squeezed and by +20.15% when stretched, but some spins turn over, so no slope is given.", "The remaining notes are on the crystal's structure and ground state.", "The magnetic order is undecided, since the lowest states are too close to rank with confidence. DFT often gives a metal weak moments that the real one lacks, so this one's may not be real."]}, "run_times": {"this_property": ["r²SCAN relaxation in a fixed cell, 7 runs (20 atoms, 256 k-points, spin-polarised): from 26 s (1 step) to 2.4 min (3 steps) on 16 vCPUs, summing to 8.9 min."]}}